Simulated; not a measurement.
{"formula": "Fe2Si", "space_group": "P4/mmm", "property": "Bader charges", "method": {"name": "r²SCAN, with Bader's analysis of the density", "program": "our DFT code", "known_error": "In our tests on over 100 crystals, our DFT code's and VASP's mean charges of an element differed by 0.01 e in the median, and by about 0.3 e at most, in perchlorates, where our DFT code's match a calculation with all the electrons."}, "notes": ["Sites are numbered by element in the order of the structure's list, and are given only where an element's atoms differ by 0.05 e or more.", "A Bader charge is not an oxidation state: in a salt it's usually smaller, and in an alloy it also counts how the atoms share the space.", "Our own script averages the atoms' charges, and gives any maximum of the density on a bond between two like atoms of a non-metal or metalloid to those atoms.", "Electrons between the atoms, as in an electride, count as an atom's unless the density has a maximum there.", "The remaining notes are on the crystal's structure and ground state.", "r²SCAN puts the magnetic metals Cr, Fe and Co too low in energy beside many of their compounds, so one that has been made can seem unstable, most of all where that element is among its competing phases.", "r²SCAN can give a metal moments that are too large, or that the real one lacks, and can choose the wrong order."], "caution": "The crystal's structure or ground state is in some doubt; see the notes after the results.", "structure": {"cell": {"a": 2.794, "c": 8.235}, "sites": [["Fe", "1a", 0, 0, 0], ["Fe", "1d", 0.5, 0.5, 0.5], ["Fe", "2g", 0, 0, 0.3264], ["Si", "2h", 0.5, 0.5, 0.1653]], "relaxed_in": "r²SCAN", "starting_structure": "a calculated one from the Alexandria database"}, "values": {"mean_charges_e": {"Fe": -0.15, "Si": 0.3}, "charges_of_unlike_sites_e": {"Fe1": -0.43, "Fe2": 0.21, "Fe3": -0.19}, "mean_basin_volumes_Å3": {"Fe": 10.8, "Si": 10.6}}, "ground_state": {"method": "r²SCAN", "program": "our DFT code", "energy_above_hull_meV_per_atom": 74, "magnetic_order": "ferrimagnetic"}, "notes_on_the_results": {"notes": ["The remaining notes are on the crystal's structure and ground state.", "Another structure of this formula, one from the Materials Project in space group P-3m1, lies 55 meV per atom below the crystal."]}, "run_times": {"this_property": ["Our DFT code, r²SCAN single point with Bader charges (6 atoms, 1,296 k-points, spin-polarised): 40 s on 4 vCPUs (AMD EPYC)."]}}